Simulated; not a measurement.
{"formula": "Ag2TeS3", "space_group": "Cc", "property": "point defect", "of": {"defect": "Cl on S's site", "site": ["S", "4a", 0.2598, 0.4601, 0.6801]}, "method": {"name": "DD-RSH-CAM supercell at one k-point, with the atoms held where r²SCAN left them after a search in PBEsol, and corrected for its size", "program": "VASP 6.6.1, with our DFT code for the band gap and the permittivities, and pydefect 0.10.1 for the correction", "known_error": "Seventeen donors' levels were 0.19 eV from measured ones on average, but the six deeper than 0.1 eV were 0.4 off and the worst 1.7."}, "notes": ["VASP then ran DD-RSH-CAM on four of the defect's structures and on the perfect cell, with the atoms held. Those are the states that were stable in r²SCAN or might become so, and the hybrid hasn't tested any other charge. The valence-band top is the perfect cell's highest level, moved by r²SCAN's step from its k-point to the true top, and the gap of 2.6 eV is DD-RSH-CAM's by our DFT code. These values leave out spin–orbit coupling, which narrows the ground state's gap by 0.04 eV. DD-RSH-CAM's share of exact exchange falls from 100% at short range to 13% at long range, which is the inverse of the crystal's electronic permittivity, and is half way between at 0.4 Å.", "Only the nearest neighbours are listed, so longer bonds may be left out.", "The remaining notes are on the crystal's structure and ground state.", "r²SCAN puts Cu's and Ag's filled d levels too high, so such a compound's gap is typically 0.6 to 1.1 eV too narrow, and can close."], "caution": "Some of these results are doubtful; see the notes after them.", "values": {"host_band_gap_eV": 2.58, "stable_charges": [1, 0, -1], "transition_levels": [{"charges": "+1/0", "above_valence_band_eV": 1.34, "below_conduction_band_eV": 1.24}, {"charges": "0/-1", "above_valence_band_eV": 1.45, "below_conduction_band_eV": 1.14}]}, "structure": {"cell": {"a": 6.832, "b": 11.562, "c": 7.987, "beta": 115.79}, "sites": [["Ag", "4a", 0, 0.0499, 0], ["Ag", "4a", 0.004, 0.2808, 0.455], ["Te", "4a", 0.0149, 0.3954, 0.9857], ["S", "4a", 0.2308, 0.2287, 0.1007], ["S", "4a", 0.2598, 0.4601, 0.6801], ["S", "4a", 0.281, 0.128, 0.6375]], "relaxed_in": "r²SCAN", "starting_structure": "a measured one from the Crystallography Open Database"}, "ground_state": {"method": "r²SCAN", "program": "our DFT code", "energy_above_hull_meV_per_atom": 0, "magnetic_order": "none"}, "notes_on_the_results": {"notes": ["Charges from +1 to −1 were calculated, in a supercell of 48 atoms whose images lie 11.4 Å apart. There, at one mean-value k-point, away from Γ, VASP relaxed 13 defect structures with PBEsol, and then, with r²SCAN, the best at each charge that the defect held. A relaxation stops, often at its first step in the second functional, once it is predicted to gain under 4 meV more in the first or 8 meV in the second, and that gain is counted. One that runs out of steps may have up to 50 meV left. The size correction (after Kumagai and Oba) uses a static permittivity of 10.0 to 14.6 by axis. Of three sites it is on the one that is lowest at a charge of +1, by 0.18 and 0.29 eV in PBEsol. Its other charges were started only there, and on another site its levels may differ.", "As the Fermi level rises through the gap, the defect's charge goes from +1 to 0, then −1. (+1/0) lies 1.34 eV above the valence-band top and 1.24 eV below the conduction-band bottom. (0/−1) lies 1.45 eV above the valence-band top and 1.14 eV below the conduction-band bottom.", "Counting from the valence-band top, the study from r²SCAN's energies, in HSE06's gap of 2.3 eV, has (+1/0) at 1.09 eV; (0/−1) at 1.24 eV. That puts (+1/0) 1.19 eV and (0/−1) 1.03 eV below HSE06's conduction-band bottom.", "At a charge of +1, it has 1 Te at 2.66 Å and 2 Ag at 2.79 to 3.04 Å, where S had 1 Te at 2.40 Å and 3 Ag at 2.58 to 2.80 Å (of which 1 Ag is now 3.36 Å away). At a charge of 0, with one unpaired electron and 69% of the atoms' spin on two Te, it has 3 Ag at 2.69 to 2.91 Å and 1 Te at 3.04 Å, where S had 1 Te at 2.40 Å and 3 Ag at 2.58 to 2.80 Å (of which 1 Ag is now 3.38 Å away), and lies 0.4 Å off the site. At a charge of −1, it has 3 Ag at 2.69 to 2.84 Å and 1 Te at 3.12 Å, where S had 1 Te at 2.40 Å and 3 Ag at 2.58 to 2.80 Å (of which 1 Ag is now 3.42 Å away), and lies 0.6 Å off the site.", "At a charge of −1, DD-RSH-CAM leaves a force of 0.7 eV/Å, net of any in the perfect cell, on an atom, so that state might gain up to some tenths of an eV by relaxing.", "The charge 0 is stable by only 0.05 eV, which is within this method's error, so it may not be stable at all."]}, "run_times": {"this_property": ["Our DFT code, r²SCAN DFPT permittivity and Born charges with their ground state (12 atoms, 63 k-points, further k-points of its own for the field's response): 45 s on 16 vCPUs (AMD EPYC).", "Our DFT code, RPA@r²SCAN dielectric matrix at one q-point with its ground state (12 atoms, 3 k-points, 1,185 empty bands, 150 eV screening cutoff): 53 s on 16 vCPUs (Intel Xeon).", "Our DFT code, DD-RSH-CAM single point (12 atoms, 36 k-points): 2.3 min on 16 vCPUs (Intel Xeon).", "Our DFT code, DD-RSH-CAM's screened stand-in single point with band energies (12 atoms, 36 k-points, bands at 3 k-points): 2.8 min on 16 vCPUs (Intel Xeon).", "Our DFT code, r²SCAN single point (12 atoms, 36 k-points): 12 s on 4 vCPUs (Intel Xeon).", "Our DFT code, HSE06 single point with band energies (12 atoms, 36 k-points, bands at 3 k-points): 1.9 min on 16 vCPUs (Intel Xeon).", "Our DFT code, r²SCAN single point with band energies (12 atoms, 84 k-points, bands at 4 k-points): 25 s on 4 vCPUs (Intel Xeon).", "Our DFT code, r²SCAN DFPT Γ-point phonons, permittivity and Born charges with their ground state (12 atoms, 63 k-points, further k-points of its own for the field's response): 84 s on 16 vCPUs (AMD EPYC).", "pydefect, finite-size charge corrections, 19 runs: 2 to 3 s each on 4 vCPUs (AMD EPYC), summing to 53 s.", "Its runs, timed or not, include those on the perfect crystal, and the semilocal search for the defect's structures."]}}